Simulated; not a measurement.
{"formula": "Hg3AsS4Cl", "space_group": "P6_3mc", "property": "the gap in a hybrid whose exact exchange follows the crystal's screening at every distance", "method": {"name": "a range-separated dielectric-dependent hybrid, starting from the crystal as relaxed in r²SCAN", "program": "dft", "run_in": "DD-RSH-CAM with spin–orbit coupling", "in_general": "DD-RSH-CAM (Chen et al., 2018, Phys. Rev. Materials 2, 073803) has full exact exchange at short range, and at long range a share 1/ε∞, by r²SCAN. Elements beyond Ni bring spin–orbit coupling, except beside some lanthanides. Zero-point motion is omitted. On 37 semiconductors without O or Cu, at measured cells, its mean error was 0.16 eV, and plain HSE06's 0.22. Many oxides' gaps are 0.5 to 1 eV too wide. The DFT code gives the permittivity, the screening and the levels. Our own scripts fit the range, and find the band edges, taking levels between the k-mesh's points from a like hybrid of shorter range."}, "notes": ["The DFT code calculated the crystal as relaxed in r²SCAN, with no atom moved, and made its orbitals self-consistent in the dielectric-dependent hybrid DD-RSH-CAM. Here its share of exact exchange falls from 100% at short range to 15.3% at long range, and the rest is PBE's. The share is half way down when two electrons are 0.39 Å apart."], "caution": "Some of these results are doubtful; see the notes after them.", "values": {"band_gap_by_DD-RSH-CAM_in_eV": 2.69, "excess_of_the_least_direct_gap_over_the_band_gap_by_DD-RSH-CAM_in_eV": 0.41, "electronic_permittivity_by_r²SCAN": 6.55, "inverse_range_of_the_screening_in_Å⁻¹": 1.23}, "structure": {"cell": {"a": 7.511, "c": 9.263}, "sites": [["Hg", "6c", 0.4967, 0.5033, 0], ["As", "2a", 0, 0, 0.0166], ["S", "2b", "1/3", "2/3", 0.1349], ["S", "6c", 0.1487, 0.8513, 0.3853], ["Cl", "2b", "1/3", "2/3", 0.7115]], "relaxed_in": "r²SCAN", "starting_structure": "a measured one from the Crystallography Open Database"}, "notes_on_the_results": {"notes": ["The share at long range is the inverse of the electronic permittivity, which by perturbation theory in r²SCAN is 6.55, the mean of the principal values 4.72, 7.47 and 7.47. One share is a rough description of screening that differs so much by direction.", "The inverse range, μ = 1.23 Å⁻¹, is fitted to the screening, as calculated at 1872 wavevectors in the random-phase approximation on r²SCAN's bands.", "Band gap in DD-RSH-CAM, with spin–orbit coupling: 2.69 eV, indirect, from K to a point near k = (0.01, 0, 0.23). The least direct gap is 3.10 eV, at a point near k = (0.03, 0.03, 0). Without the coupling the band gap is 2.68 eV. Here k is in the reciprocal axes of the conventional cell."]}, "run_times": {"this_calculation": ["r²SCAN DFPT permittivity and Born charges with their ground state (18 atoms, 48 k-points, further k-points of its own for the field's response): 52 s on 16 vCPUs (AMD EPYC).", "RPA@r²SCAN dielectric matrix at one q-point with its ground state (18 atoms, 1 k-point, 1,888 empty bands, 150 eV screening cutoff): 79 s on 16 vCPUs (Intel Xeon).", "DD-RSH-CAM single point (18 atoms, 3×3×3 k-mesh): 66 s on 16 vCPUs (AMD EPYC).", "DD-RSH-CAM's screened stand-in single point with band energies (18 atoms, 3×3×3 k-mesh, bands at 5 k-points): 2.3 min on 16 vCPUs (AMD EPYC).", "r²SCAN+SOC single point with band energies (18 atoms, 3×3×3 k-mesh, with a search for the band edges over many further k-points): 19 s on 16 vCPUs (AMD EPYC).", "DD-RSH-CAM+SOC single point (18 atoms, 3×3×3 k-mesh): 7.0 min on 32 vCPUs (AMD EPYC).", "DD-RSH-CAM's screened stand-in+SOC single point with band energies (18 atoms, 3×3×3 k-mesh, bands at 4 k-points): 15 min on 16 vCPUs (Intel Xeon).", "Together these used 9.2 vCPU-hours."]}}